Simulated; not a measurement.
{"material": "amorphous SiO₂/largely crystalline HfO₂ with an oxide layer of 75% Dy and 25% B", "family": "dipole layers between amorphous silica and largely crystalline hafnia", "design": {"dopant": "Dy", "codopant": "B", "share": 25}, "added_cations_1e14_per_cm2": {"B": 1.81, "Dy": 5.44}, "method": "Learned potentials made this structure. NEP89 quenched the two films, and PET-MAD relaxed them, and then, with every mass set to 25 u, melted the middle of the stack at 5000 K, held it at 3200 K for 4.5 ps, cooled it to 1400 K in 9 ps and then to 100 K, and relaxed it. r²SCAN in our DFT code at 500 eV (PAW, Γ point, dipole correction) then relaxed it for up to 12 steps, towards 0.12 eV/Å. Atoms tagged 0 stayed where the potentials put them, and those tagged 2 moved as one body. The undoped stacks' and crystalline oxides' values were calculated beforehand in our DFT code, with the same PAW files. A threshold shift is the vacuum step of a blank, which is the same stack with a layer of HfO₂, less this stack's. The learned potential is poor for open 4f shells, so it melted Y in place of Dy, and only the DFT relaxation tells the two apart. There Dy is trivalent, with its 4f electrons held in the core, so their levels are left out of the gap.", "check_against_measurements": "This method missed its check: for six elements, differences between mean shifts were 0.32 V off, where 0.25 was allowed and predicting no change gives 0.44. That supports a large change's direction, and not its size. The other quantities are unchecked. No measured shift was compared for B. Measured with Dy alone, in other stacks: about −0.25 V from a 1 nm cap, of which an unknown share reached the interface (Van Elshocht et al., Journal of Vacuum Science and Technology B 27, 209, 2009).", "limits": "There is no silicon channel, gate metal or fixed charge, and the layer was put at the interface by hand. The potentials have no explicit long-range electrostatics. PET-MAD's energies favour large dipoles more than r²SCAN's do, so it probably exaggerates differences between layers. The slab's free faces can set its gap. The melt's height is fixed by an assumed volume for each oxide, which the added thickness mostly repeats.", "note": "This is one small glass. Its step scatters from glass to glass by 0.6 to 1.2 V, depending on the layer, so only the mean of many is a prediction. A state's shares are as our DFT code divides it among the atoms, and another division would give other shares.", "caution": "Some of these results are doubtful; see the notes after them.", "zero_of_the_shifts": "The blank only adds HfO₂ to HfO₂, which should shift nothing, yet its vacuum step lies 0.26 ± 0.05 V from that of the stack with no layer, for an unknown cause. So the zero of these shifts is unsure by about that much, and those from the blank were mostly more negative than the measured ones. This layer's mean shift is negative from the blank and positive from the stack with no layer, so the calculation doesn't show which way it moves a threshold.", "threshold_shift_of_all_cells_V": {"mean": -0.259, "standard_error": 0.069, "cells": 128, "mean_from_the_stack_with_no_layer": 0.006}, "r2SCAN": {"vacuum_step_hafnia_less_silica_eV": -0.679, "slab_gap_eV": 4.374, "highest_filled_state_shares": {"O": 0.95, "Si": 0.01, "Hf": 0.01, "B": 0.02, "Dy": 0.02}, "lowest_empty_state_shares": {"O": 0.67, "Si": 0.23, "Hf": 0.04, "B": 0.01, "Dy": 0.05}, "threshold_shift_V": -0.891, "largest_force_left_eV_per_angstrom": 0.108, "dopants": {"B": {"effective_coordination_number": 2.96, "oxygen_bond_angstrom": 1.373, "share_of_its_oxygens_on_Si": 0.5, "share_of_its_oxygens_on_Hf": 0.33}, "Dy": {"effective_coordination_number": 5.39, "oxygen_bond_angstrom": 2.254, "share_of_its_oxygens_on_Si": 0.32, "share_of_its_oxygens_on_Hf": 0.75}}, "Si_O_Si_bridges": 40, "oxygens_on_one_Si": 15, "O_O_bonds": 0}, "structure_from_the_learned_potentials": {"cell_angstrom": [10.5, 10.5, 29.0], "elements": "O Si Si O O Si Si O O Si O O O O O O Si Si O O O O O Si O O O O O Si O O Si Si Si O O O O O Si O Si O O Si O Si O O O O O O Si Si Si O Si O Si O O O O O Si Si Si O O O O O O O Hf O O Hf Hf O Hf O Hf O O Hf O O O Hf O O Hf O Hf O O Hf O O O O Hf O O O Hf Hf O O O Hf O Hf O Hf O O O Hf O Hf O Hf O O O Hf O O Hf O O Hf O Hf O O O Hf O O B O Dy O B O O Dy O O O Dy O Dy Dy O O O O Dy", "tags": "01110110100100100000110011110000010110001101001101000110001101001101100012212112121121211212222111121122221221122221211121122112121112212211212211111111111111111111", "positions_angstrom": [[3.617, 1.126, 7.347], [0.014, 1.532, 11.505], [2.672, 4.554, 15.488], [7.196, 0.371, 9.57], [2.63, 7.328, 5.52], [7.179, 5.667, 11.616], [3.907, 2.426, 13.789], [6.095, 4.151, 5.757], [6.748, 4.246, 12.32], [1.507, 3.139, 6.143], [9.418, 0.23, 5.974], [2.217, 8.787, 9.867], [2.141, 4.634, 5.904], [0.182, 6.115, 5.966], [4.51, 2.656, 12.253], [10.441, 2.784, 5.811], [6.279, 2.517, 5.947], [1.749, 6.162, 6.296], [7.219, 9.412, 6.826], [8.988, 1.961, 7.897], [1.157, 0.39, 11.334], [0.252, 3.093, 10.964], [2.459, 2.173, 5.246], [8.832, 9.543, 6.927], [6.102, 2.94, 10.154], [3.651, 10.227, 11.51], [9.794, 4.469, 12.977], [4.848, 8.21, 11.152], [9.32, 8.074, 6.53], [2.61, 7.685, 8.616], [4.846, 8.746, 6.287], [6.202, 2.205, 7.546], [6.778, 5.261, 6.748], [9.969, 4.978, 16.038], [9.443, 6.507, 6.902], [9.352, 0.986, 10.503], [7.032, 1.752, 12.498], [1.699, 2.822, 7.738], [9.465, 6.393, 8.534], [7.808, 2.2, 5.496], [10.178, 4.531, 11.468], [6.117, 6.13, 10.466], [3.26, 8.761, 6.063], [0.381, 5.826, 10.742], [5.09, 1.649, 5.231], [9.194, 1.832, 6.272], [2.774, 1.243, 9.624], [2.426, 10.359, 10.46], [9.324, 9.931, 8.425], [9.024, 7.963, 10.627], [3.969, 6.852, 8.929], [2.619, 8.9, 7.541], [6.53, 4.688, 8.247], [8.606, 5.238, 10.748], [6.039, 2.81, 11.764], [3.077, 2.262, 8.374], [6.088, 8.315, 7.193], [6.265, 6.781, 6.703], [9.542, 6.583, 10.111], [9.944, 1.523, 13.015], [3.602, 1.123, 5.716], [5.232, 1.998, 14.641], [8.343, 5.433, 6.403], [1.749, 6.509, 7.904], [9.1, 6.063, 15.195], [3.962, 8.332, 17.636], [5.746, 3.326, 8.624], [8.628, 0.8, 9.034], [5.223, 7.34, 9.859], [5.972, 8.356, 8.826], [3.092, 10.142, 5.213], [4.138, 3.494, 8.474], [9.774, 5.388, 17.634], [0.261, 7.972, 21.763], [0.31, 9.723, 23.718], [1.391, 8.108, 18.119], [1.676, 9.722, 22.243], [5.756, 9.862, 12.527], [3.9, 9.439, 19.98], [6.924, 2.715, 22.262], [0.149, 7.85, 19.689], [5.513, 0.97, 21.773], [6.381, 0.406, 14.292], [6.682, 2.678, 20.148], [9.516, 4.466, 23.354], [9.514, 2.959, 19.365], [8.368, 9.719, 23.783], [8.054, 6.382, 18.551], [7.994, 1.226, 15.16], [8.036, 4.465, 21.975], [3.161, 3.865, 14.073], [6.924, 6.216, 22.261], [3.111, 9.72, 23.778], [8.37, 6.219, 23.783], [1.675, 2.721, 22.24], [6.538, 7.692, 17.982], [5.301, 7.968, 19.586], [3.878, 0.836, 18.211], [8.993, 8.232, 18.717], [6.928, 9.717, 22.257], [1.09, 9.762, 20.077], [4.364, 6.099, 19.339], [5.554, 2.715, 23.734], [5.509, 4.464, 21.775], [1.674, 6.222, 22.243], [2.79, 7.972, 21.959], [9.428, 6.097, 20.014], [8.039, 7.967, 21.97], [9.514, 7.968, 23.353], [5.643, 4.475, 19.667], [4.277, 3.039, 19.39], [5.51, 7.96, 21.775], [8.369, 2.715, 23.787], [9.517, 0.968, 23.352], [5.555, 6.213, 23.734], [2.612, 9.756, 18.532], [0.259, 4.47, 21.762], [5.436, 1.031, 19.551], [6.537, 1.121, 17.938], [8.192, 9.458, 13.462], [0.312, 2.721, 23.719], [2.693, 2.599, 18.26], [6.996, 4.599, 18.162], [4.258, 4.469, 23.355], [5.554, 9.717, 23.724], [0.225, 4.541, 19.622], [1.475, 6.276, 20.102], [2.793, 0.969, 21.957], [1.676, 4.401, 18.27], [4.258, 7.968, 23.355], [6.033, 9.656, 15.794], [6.531, 9.728, 19.957], [0.037, 1.155, 19.58], [2.789, 4.474, 21.959], [0.31, 6.219, 23.72], [7.943, 7.555, 14.548], [0.264, 0.975, 21.761], [4.259, 0.968, 23.354], [1.392, 0.98, 18.099], [1.46, 2.679, 20.117], [8.041, 0.967, 21.967], [4.661, 8.171, 15.744], [3.112, 2.72, 23.77], [3.112, 6.222, 23.775], [4.721, 9.448, 11.757], [6.75, 6.305, 20.177], [9.772, 10.388, 14.757], [7.541, 6.805, 12.64], [2.618, 10.398, 14.447], [2.888, 1.172, 13.907], [3.141, 3.37, 16.504], [7.635, 9.663, 17.642], [3.34, 6.012, 15.892], [3.631, 9.444, 14.607], [6.135, 7.081, 15.054], [8.077, 2.608, 17.753], [9.184, 0.64, 18.244], [7.746, 9.611, 11.299], [2.664, 6.334, 18.035], [9.195, 3.53, 15.903], [8.785, 8.813, 15.903], [1.031, 4.834, 15.555], [1.367, 10.101, 14.811], [8.467, 3.023, 13.855]]}, "structure_after_r2SCAN": {"cell_angstrom": [10.5, 10.5, 29.0], "elements": "O Si Si O O Si Si O O Si O O O O O O Si Si O O O O O Si O O O O O Si O O Si Si Si O O O O O Si O Si O O Si O Si O O O O O O Si Si Si O Si O Si O O O O O Si Si Si O O O O O O O Hf O O Hf Hf O Hf O Hf O O Hf O O O Hf O O Hf O Hf O O Hf O O O O Hf O O O Hf Hf O O O Hf O Hf O Hf O O O Hf O Hf O Hf O O O Hf O O Hf O O Hf O Hf O O O Hf O O B O Dy O B O O Dy O O O Dy O Dy Dy O O O O Dy", "tags": "01110110100100100000110011110000010110001101001101000110001101001101100012212112121121211212222111121122221221122221211121122112121112212211212211111111111111111111", "positions_angstrom": [[3.617, 1.126, 7.347], [0.038, 1.55, 11.492], [2.635, 4.945, 15.27], [7.217, 0.355, 9.603], [2.63, 7.328, 5.52], [7.222, 5.812, 11.536], [3.835, 2.674, 13.703], [6.095, 4.151, 5.757], [6.796, 4.423, 12.298], [1.507, 3.139, 6.143], [9.418, 0.23, 5.974], [2.225, 8.781, 9.87], [2.141, 4.634, 5.904], [0.182, 6.115, 5.966], [4.486, 2.898, 12.185], [10.441, 2.784, 5.811], [6.279, 2.517, 5.947], [1.749, 6.162, 6.296], [7.219, 9.412, 6.826], [8.988, 1.961, 7.897], [1.168, 0.387, 11.346], [0.326, 3.096, 10.915], [2.459, 2.173, 5.246], [8.832, 9.543, 6.927], [6.141, 2.995, 10.147], [3.674, 10.25, 11.491], [9.957, 4.533, 12.929], [4.904, 8.248, 11.146], [9.32, 8.074, 6.53], [2.61, 7.685, 8.616], [4.846, 8.746, 6.287], [6.202, 2.205, 7.546], [6.778, 5.261, 6.748], [9.894, 5.289, 15.814], [9.443, 6.507, 6.902], [9.388, 1.028, 10.484], [6.991, 1.942, 12.499], [1.699, 2.822, 7.738], [9.465, 6.393, 8.534], [7.808, 2.2, 5.496], [10.318, 4.55, 11.422], [6.119, 6.132, 10.385], [3.26, 8.761, 6.063], [0.512, 5.8, 10.643], [5.09, 1.649, 5.231], [9.194, 1.832, 6.272], [2.763, 1.242, 9.614], [2.431, 10.362, 10.462], [9.324, 9.931, 8.425], [9.318, 8.04, 10.607], [3.969, 6.852, 8.929], [2.619, 8.9, 7.541], [6.53, 4.688, 8.247], [8.683, 5.356, 10.771], [6.033, 3.002, 11.749], [3.077, 2.262, 8.374], [6.088, 8.315, 7.193], [6.265, 6.781, 6.703], [9.678, 6.618, 10.092], [9.974, 1.623, 13.0], [3.602, 1.123, 5.716], [5.146, 2.235, 14.57], [8.343, 5.433, 6.403], [1.749, 6.509, 7.904], [9.043, 6.283, 14.854], [3.725, 8.636, 17.427], [5.746, 3.326, 8.624], [8.635, 0.8, 9.05], [5.214, 7.358, 9.853], [5.972, 8.356, 8.826], [3.092, 10.142, 5.213], [4.138, 3.494, 8.474], [9.594, 5.8, 17.359], [0.016, 8.324, 21.449], [0.065, 10.075, 23.404], [1.126, 8.458, 17.8], [1.431, 10.073, 21.929], [5.806, 9.936, 12.481], [3.678, 9.87, 19.66], [6.68, 3.066, 21.948], [-0.099, 8.2, 19.388], [5.268, 1.321, 21.459], [6.306, 0.67, 14.164], [6.458, 3.018, 19.811], [9.271, 4.817, 23.04], [9.279, 3.29, 19.093], [8.123, 10.071, 23.469], [7.805, 6.721, 18.262], [7.944, 1.412, 15.079], [7.791, 4.816, 21.661], [3.076, 4.126, 13.915], [6.679, 6.567, 21.947], [2.866, 10.071, 23.464], [8.125, 6.57, 23.469], [1.43, 3.072, 21.926], [6.237, 8.003, 17.633], [5.021, 8.319, 19.281], [3.637, 1.196, 17.862], [8.686, 8.578, 18.546], [6.683, 10.068, 21.943], [0.872, 10.112, 19.755], [4.099, 6.419, 19.024], [5.309, 3.066, 23.42], [5.264, 4.816, 21.461], [1.429, 6.573, 21.929], [2.546, 8.324, 21.645], [9.167, 6.43, 19.729], [7.794, 8.318, 21.656], [9.27, 8.319, 23.039], [5.392, 4.813, 19.358], [4.027, 3.334, 19.194], [5.265, 8.312, 21.46], [8.124, 3.066, 23.473], [9.272, 1.32, 23.038], [5.31, 6.565, 23.42], [2.368, 10.116, 18.19], [0.014, 4.822, 21.448], [5.156, 1.352, 19.248], [6.284, 1.429, 17.655], [8.341, 9.622, 13.33], [0.067, 3.072, 23.405], [2.479, 2.96, 18.012], [6.764, 4.944, 17.862], [4.013, 4.82, 23.041], [5.309, 10.069, 23.41], [-0.04, 4.886, 19.333], [1.227, 6.627, 19.778], [2.548, 1.321, 21.643], [1.41, 4.72, 17.992], [4.013, 8.32, 23.041], [6.04, 9.821, 15.57], [6.298, 10.038, 19.632], [-0.176, 1.503, 19.284], [2.544, 4.825, 21.645], [0.066, 6.57, 23.406], [7.878, 7.819, 14.398], [0.019, 1.326, 21.447], [4.014, 1.319, 23.04], [1.157, 1.359, 17.788], [1.234, 3.019, 19.819], [7.796, 1.319, 21.653], [4.635, 8.334, 15.624], [2.867, 3.072, 23.456], [2.867, 6.574, 23.461], [4.761, 9.498, 11.736], [6.488, 6.651, 19.858], [9.761, 10.566, 14.798], [7.484, 7.118, 12.389], [2.61, 10.659, 14.452], [2.823, 1.416, 13.819], [3.154, 3.896, 16.388], [7.415, 10.0, 17.44], [3.293, 6.432, 15.583], [3.625, 9.703, 14.509], [6.079, 7.249, 14.842], [7.819, 2.922, 17.529], [8.973, 0.969, 17.961], [7.775, 9.448, 11.249], [2.383, 6.664, 17.734], [9.179, 3.808, 15.756], [8.698, 8.971, 15.823], [0.994, 5.245, 15.389], [1.403, 10.417, 14.994], [8.522, 3.165, 13.761]]}, "notes_on_the_results": {"known_limit": "Where our DFT code holds a lanthanide's 4f shell in the core, it uses pslibrary's PAW files with an added f projector. That projector was set by agreement with VASP, so a repeat in VASP isn't wholly independent. "}, "run_times": ["melt and quench of 2 cells with the learned potential PET-MAD, 64 runs (164 atoms): 3,274 to 5,510 s each on 4 vCPUs (AMD EPYC).", "r²SCAN relaxation in our DFT code, 128 runs (164 atoms): 138 to 979 s each on 16 vCPUs (AMD EPYC, Intel Xeon).", "HSE06 single point in our DFT code, 4 runs (164 atoms): 504 to 807 s each on 16 vCPUs (AMD EPYC)."]}